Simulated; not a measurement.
{"formula": "KBSe3", "space_group": "Cc", "property": "electric field gradients and quadrupole couplings", "method": {"name": "r²SCAN+rVV10", "program": "dft", "known_error": "In our tests on 74 crystals, 83 quadrupole couplings of various elements lay typically 10% from the measured ones, and within 25% four times in five, though small ones can be far off."}, "notes": ["The gradients are for atoms at rest. Vzz is the tensor's principal value of largest size. A coupling is the size of eQVzz/h, for the isotope's tabulated quadrupole moment Q (Stone, IAEA, INDC(NDS)-0833, 2021). A site's number counts its element's sites in the structure's order.", "The remaining notes are on the crystal's structure and ground state.", "The gap in r²SCAN+rVV10 is typically 20 to 30% too narrow, by our tests."], "caution": "Some of these results are doubtful; see the notes after them.", "structure": {"cell": {"a": 7.508, "b": 12.011, "c": 6.172, "beta": 116.38}, "sites": [["K", "4a", 0, 0.1741, 0], ["B", "4a", 0.0412, 0.4767, 0.614], ["Se", "4a", 0.2118, 0.4467, 0.9742], ["Se", "4a", 0.2879, 0.0698, 0.5545], ["Se", "4a", 0.4318, 0.1685, 0.9262]], "relaxed_in": "r²SCAN+rVV10", "starting_structure": "a calculated one from the Alexandria database"}, "values": {"sites": {"K": {"Vzz_1e21_V_per_m2": -0.61, "asymmetry": 0.87, "isotope": "39K", "quadrupole_coupling_size_MHz": 0.887, "highest_NQR_line_MHz": 0.496}, "B": {"Vzz_1e21_V_per_m2": -0.31, "asymmetry": 0.51, "Vzz_axis": "along c", "isotope": "11B", "quadrupole_coupling_size_MHz": 0.303, "highest_NQR_line_MHz": 0.158}, "Se1": {"Vzz_1e21_V_per_m2": -29.4, "asymmetry": 0.76}, "Se2": {"Vzz_1e21_V_per_m2": 51.3, "asymmetry": 0.86}, "Se3": {"Vzz_1e21_V_per_m2": 49.8, "asymmetry": 0.89}}}, "ground_state": {"method": "r²SCAN+rVV10", "program": "dft", "energy_above_hull_meV_per_atom": 7, "magnetic_order": "none"}, "notes_on_the_results": {"notes": ["By Löwdin's projections, B's p orbital along the axis of Vzz holds 0.80 electrons, and the two across it 0.78 each on average. These counts move charge from anions to cations, so they compare only between sites with like neighbours, and to about 0.03 electron. In our tests an imbalance of under 0.2 electron followed the gradient poorly.", "Where the asymmetry is near 1, Vzz's sign and axis say little."]}, "run_times": {"this_property": ["r²SCAN+rVV10 single point with electric field gradients (10 atoms, 160 k-points): 22 s on 16 vCPUs (Intel Xeon).", "r²SCAN+rVV10 single point (10 atoms, 160 k-points): 10 s on 16 vCPUs (AMD EPYC).", "Together these used 8.5 vCPU-minutes."]}}